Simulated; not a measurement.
{"formula": "Sr3B2N4", "space_group": "Pm-3m", "property": "refractive index and optical absorption", "method": {"name": "r²SCAN by independent particles, moved to HSE06's gap, without excitons, local fields, phonons or spin–orbit coupling", "program": "dft", "known_error": "In our tests on 54 crystals with direct gaps over 1.2 eV, it missed the refractive index measured below the gap by 3% on average, while Abbe numbers were about a quarter too high, and absorption near the edge was often only half the measured."}, "notes": ["The onsets share the error of HSE06's gap. In our tests on 150 semiconductors to which it gave 1 to 4 eV, HSE06 missed the measured gap by 0.3 eV on average, and was up to about 1 eV too narrow in ionic ones.", "The remaining notes are on the crystal's structure and ground state.", "The gap in r²SCAN is typically 20 to 30% too narrow, by our tests."], "caution": "The crystal's structure or ground state is in some doubt; see the notes after the results.", "values": {"refractive_index_at_long_wavelengths": 1.97, "electronic_permittivity": 3.89, "refractive_index_at_589_nm": 2.03, "abbe_number": 23, "onset_of_direct_absorption_at_1_per_μm_eV": 4.44, "onset_above_band_gap_eV": 1.41, "onset_of_direct_absorption_at_10_per_μm_eV": 4.66, "direct_absorption_at_589_nm_per_μm": 0, "efficiency_of_an_ideal_solar_cell_0.5_μm_thick_by_direct_absorption_percent": 0.0}, "structure": {"cell": {"a": 7.635}, "sites": [["Sr", "1a", 0, 0, 0], ["Sr", "8g", 0.263, 0.263, 0.263], ["B", "3c", 0, 0.5, 0.5], ["B", "3d", 0.5, 0, 0], ["N", "6e", 0.325, 0, 0], ["N", "6f", 0.1753, 0.5, 0.5]], "relaxed_in": "r²SCAN", "starting_structure": "a calculated one from the Materials Project"}, "ground_state": {"method": "r²SCAN", "program": "dft", "energy_above_hull_meV_per_atom": 7, "magnetic_order": "none"}, "notes_on_the_results": {"notes": ["Every transition is moved up by 0.61 eV, which makes the least direct gap 3.03 eV, as in HSE06. That is also its band gap.", "The transition across r²SCAN's least direct gap, at Γ, is forbidden or nearly so: its Kane energy 2|p|²/m is under 0.01 eV. The first transition at that point whose mean Kane energy is 1 eV or more lies 1.43 eV higher.", "Direct absorption that is under 1 per μm, but can still matter in a thick piece, begins at the least direct gap of 3.03 eV.", "Up to 10 eV, the mean ε₂, smoothed, has peaks of 4.2 at 5.1 eV, 4.2 at 5.8 eV, 5.0 at 7.8 eV and 5.6 at 9.4 eV.", "Sunlight (AM1.5G) offers 1.7 mA/cm² above the band gap of 3.03 eV, of which a film 500 nm thick on a mirror, with no reflection at its front, absorbs 0.0. With only the radiative loss of a perfect absorber with that gap, a film's efficiency would be 0.0%.", "The remaining notes are on the crystal's structure and ground state.", "The crystal lies 7 meV per atom above another structure of this formula, one from OQMD in space group P2_12_12_1."]}, "run_times": {"this_property": ["HSE06 single point with band energies (27 atoms, 3×3×3 k-mesh, bands at 2 k-points): 33 s on 16 vCPUs (AMD EPYC).", "r²SCAN single point with independent-particle optics, 2 runs (27 atoms, 54 k-points): 22 s (1 k-point for the optics, 86 empty bands) and 6.5 min (136 empty bands) on 4 vCPUs (AMD EPYC).", "Together these used 36 vCPU-minutes."]}}